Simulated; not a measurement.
{"formula": "CaIn2As2", "space_group": "P6_3/mmc", "property": "band gap", "method": {"name": "HSE06, without phonons or spin–orbit coupling, but for the values that name the coupling", "program": "dft"}, "structure": {"cell": {"a": 4.154, "c": 17.7}, "sites": [["Ca", "2a", 0, 0, 0], ["In", "4f", "1/3", "2/3", 0.1714], ["As", "4f", "1/3", "2/3", 0.6024]], "relaxed_in": "r²SCAN+rVV10", "starting_structure": "a calculated one, made by putting other elements into a structure from the Materials Project or the Crystallography Open Database and relaxing it with the learned potential PET-OMat"}, "values": {"band_gap_eV": 0.56, "gap_type": "direct", "valence_top_at": "Γ", "conduction_bottom_at": "Γ", "least_direct_gap_eV": 0.56, "band_gap_with_spin_orbit_eV": 0.55}, "ground_state": {"method": "r²SCAN+rVV10", "program": "dft", "energy_above_hull_meV_per_atom": 0, "band_gap_eV": 0.39, "magnetic_order": "none"}, "notes_on_the_results": {"notes": ["The gap with spin–orbit coupling is HSE06's, less the 0.01 eV that the coupling takes from the gap in r²SCAN on this structure."], "on_the_method": {"known_error": "In our tests on 27 semiconductors to which it gave under 1 eV, HSE06 missed the measured gap by 0.2 eV on average."}}, "run_times": {"this_property": ["HSE06 single point with band energies (10 atoms, 98 k-points, bands at 1 k-point): 36 s on 16 vCPUs (AMD EPYC).", "r²SCAN single point, 2 runs (10 atoms): 8 s (72 k-points) and 13 s (243 k-points) on 4 vCPUs (AMD EPYC).", "r²SCAN single point with band energies, 2 runs (10 atoms, 128 k-points): 9 s (bands at 3 k-points) and 20 s (bands at 66 k-points) on 4 vCPUs (AMD EPYC).", "r²SCAN+SOC single point with band energies (10 atoms, 98 k-points, with a search for the band edges over many further k-points): 11 s on 16 vCPUs (AMD EPYC).", "Together these used 16 vCPU-minutes.", "Of these, the runs added for a study of the band edges with spin–orbit coupling (methods run: r²SCAN, r²SCAN+SOC) used 6.3 vCPU-minutes.", "A calculation may also rest on runs that weren't added for it."]}}